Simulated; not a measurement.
{"formula": "MgCdZn2Se4", "space_group": "I-42m", "property": "point defect", "of": {"defect": "Se vacancy"}, "method": {"name": "DD-RSH-CAM supercell at one k-point, with the atoms held where r²SCAN+rVV10 left them after a search in PBEsol, and corrected for its size", "program": "VASP 6.6.1, with our DFT code for the band gap and the permittivities, and pydefect 0.10.1 for the correction", "known_error": "Seven anion vacancies' levels were 0.2 eV from measured ones on average."}, "notes": ["Charges from +2 to −2 were calculated, in a supercell of 48 atoms whose images lie 10.9 Å apart. There, at one mean-value k-point, away from Γ, VASP relaxed 13 defect structures with PBEsol, and then, with r²SCAN+rVV10, the best at each charge that the defect held. A relaxation stops, often at its first step in the second functional, once it is predicted to gain under 4 meV more in the first or 8 meV in the second, and that gain is counted. One that runs out of steps may have up to 50 meV left. The size correction (after Kumagai and Oba) uses a static permittivity of 8.7 to 8.8 by axis.", "Only the nearest neighbours are listed, so longer bonds may be left out.", "The remaining notes are on the crystal's structure and ground state.", "The gap in r²SCAN+rVV10 is typically 20 to 30% too narrow, by our tests."], "structure": {"cell": {"a": 5.795, "c": 11.774}, "sites": [["Mg", "2a", 0, 0, 0], ["Cd", "2b", 0, 0, 0.5], ["Zn", "4d", 0, 0.5, 0.25], ["Se", "8i", 0.2438, 0.2438, 0.1343]], "relaxed_in": "r²SCAN+rVV10", "starting_structure": "a calculated one from the Alexandria database"}, "values": {"host_band_gap_eV": 3.09, "stable_charges": [2, 0], "transition_levels": [{"charges": "+2/0", "above_valence_band_eV": 1.71, "below_conduction_band_eV": 1.38}]}, "ground_state": {"method": "r²SCAN+rVV10", "program": "our DFT code", "energy_above_hull_meV_per_atom": 22, "magnetic_order": "none"}, "notes_on_the_results": {"notes": ["VASP then ran DD-RSH-CAM on five of the defect's structures and on the perfect cell, with the atoms held. Those are the states that were stable in r²SCAN or might become so, and the hybrid hasn't tested any other charge. The valence-band top is the perfect cell's highest level, moved by r²SCAN's step from its k-point to the true top, and the gap of 3.1 eV is DD-RSH-CAM's by our DFT code. DD-RSH-CAM's share of exact exchange falls from 100% at short range to 17% at long range, which is the inverse of the crystal's electronic permittivity, and is half way between at 0.4 Å.", "As the Fermi level rises through the gap, the defect's charge goes from +2 to 0. (+2/0) lies 1.71 eV above the valence-band top and 1.38 eV below the conduction-band bottom. It takes more than one electron at once (negative U), and there the charge +1 lies 0.24 eV higher. No negative state was found to be stable in the gap (though the crossing (0/−1) lies only 0.20 eV inside the conduction band).", "Counting from the valence-band top, the study from r²SCAN+rVV10's energies, in HSE06's gap of 2.4 eV, has (+2/0) at 1.15 eV. That puts (+2/0) 1.28 eV below HSE06's conduction-band bottom.", "At a charge of +2, its 2 nearest Zn (at first 2.46 Å away) move about 0.65 Å outwards, its nearest Mg (at first 2.55 Å away) moves about 0.5 Å outwards, and its nearest Cd (at first 2.63 Å away) moves about 0.55 Å outwards. At a charge of 0, one Cd atom nearby moves 1.0 Å towards the site, and then has 3 Se at 2.79 to 2.94 Å, 1 Zn at 2.85 Å and 1 Mg at 3.09 Å."]}, "run_times": {"this_property": ["Our DFT code, r²SCAN DFPT permittivity and Born charges with their ground state (8 atoms, 75 k-points, further k-points of its own for the field's response): 64 s on 4 vCPUs (AMD EPYC).", "Our DFT code, RPA@r²SCAN dielectric matrix at one q-point with its ground state (8 atoms, 4 k-points, 825 empty bands, 150 eV screening cutoff): 9 s on 16 vCPUs (AMD EPYC).", "Our DFT code, DD-RSH-CAM single point (8 atoms, 75 k-points): 37 s on 16 vCPUs (AMD EPYC).", "Our DFT code, DD-RSH-CAM's screened stand-in single point with band energies (8 atoms, 75 k-points, bands at 1 k-point): 46 s on 16 vCPUs (AMD EPYC).", "Our DFT code, r²SCAN single point, 2 runs (8 atoms): 9 s (75 k-points) and 13 s (200 k-points) on 4 vCPUs (AMD EPYC).", "Our DFT code, r²SCAN single point with band energies, 2 runs (8 atoms, 75 k-points): 9 s (bands at 3 k-points) and 21 s (bands at 49 k-points) on 4 vCPUs (AMD EPYC).", "Our DFT code, HSE06 single point with band energies (8 atoms, 75 k-points, bands at 1 k-point): 51 s on 16 vCPUs (AMD EPYC).", "Our DFT code, r²SCAN single point with band energies (8 atoms, 5×5×5 k-mesh, bands at 4 k-points): 11 s on 4 vCPUs (AMD EPYC).", "Our DFT code, r²SCAN DFPT Γ-point phonons, permittivity and Born charges with their ground state (8 atoms, 75 k-points, 6×6×6 k-mesh for the density and further k-points of its own for the field's response): 40 s on 16 vCPUs (AMD EPYC).", "pydefect, finite-size charge corrections, 18 runs: 1 to 3 s each on 4 vCPUs (AMD EPYC), summing to 38 s.", "Its runs, timed or not, include those on the perfect crystal, and the semilocal search for the defect's structures."]}}